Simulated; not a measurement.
{"formula": "ScAs3O9", "space_group": "Cc", "property": "lattice thermal conductivity", "of": {"temperature_K": 600}, "method": {"name": "the phonons' Boltzmann equation with three-phonon, four-phonon and isotope scattering, and wave-like tunnelling between branches, on forces from r²SCAN", "program": "The DFT code, phono3py 4.13 and FourPhonon 1.3, with our own scripts for the force constants", "known_error": "In our test of r²SCAN near 300 K on 7 crystals with such strongly damped phonons, it was typically a factor of 1.4 from the measured value, and mostly too low."}, "notes": ["The crystal is taken as perfectly ordered, and any mixing of its elements on one kind of site, as in a solid solution, would usually lower the conductivity, and greatly if their masses differ widely.", "The conductivity is a mean over directions, for the perfect lattice as it is at 0 K, whether or not that survives to this temperature.", "The force constants were fitted to the forces in 142 randomly displaced supercells, with Born charges found by perturbation theory with r²SCAN.", "The strongest bonds set the cubic forces' share, which says little of a loosely held atom.", "The carriers' medians are weighted by the heat that each mode carries, and that of the free path needn't be the product of the other two. These medians follow whichever modes still carry the heat, so more scattering can raise them.", "Branches are counted from the lowest at each wavevector.", "The phonons' mesh has 210 wavevectors, and a listed mode's share of the heat is that of all its equivalent wavevectors together. The modes nearest Γ also stand for the longer waves that the mesh misses, so their shares, and those of the lowest frequencies, depend on the mesh. The four-phonon rates are sampled at random, so the lifetime and share of a mode that is scattered mostly that way can be far off.", "Tunnelling between branches is in the conductivity, and is left out of the shares of the heat and of the medians.", "An element's sites are numbered in the order in which the structure lists them.", "Wavevectors q are in the reciprocal axes of the conventional cell.", "The remaining notes are on the crystal's structure and ground state.", "The gap in r²SCAN is typically 20 to 30% too narrow, by our tests."], "caution": "Some of these results are doubtful; see the notes after them.", "structure": {"cell": {"a": 14.098, "b": 6.803, "c": 10.083, "beta": 127.53}, "sites": [["Sc", "4a", 0, 0.2323, 0], ["As", "4a", 0.1373, 0.107, 0.8233], ["As", "4a", 0.2382, 0.4435, 0.7203], ["As", "4a", 0.3606, 0.0791, 0.6731], ["O", "4a", 0.0259, 0.1107, 0.8338], ["O", "4a", 0.1296, 0.0526, 0.1952], ["O", "4a", 0.1483, 0.3425, 0.7673], ["O", "4a", 0.1521, 0.3935, 0.0761], ["O", "4a", 0.2519, 0.2579, 0.6124], ["O", "4a", 0.2784, 0.0954, 0.0162], ["O", "4a", 0.3664, 0.488, 0.3941], ["O", "4a", 0.4019, 0.0255, 0.3474], ["O", "4a", 0.4621, 0.1721, 0.6605]], "relaxed_in": "r²SCAN", "starting_structure": "a calculated one from the Alexandria database"}, "values": {"conductivity_W_per_m_K": 1.3, "conductivity_by_axis_W_per_m_K": {"a": 1.3, "b": 1.3, "c": 1.2}, "principal_conductivities_W_per_m_K": [1.2, 1.3, 1.3], "isotopically_pure_conductivity_W_per_m_K": 1.3, "conductivity_in_100_nm_grains_W_per_m_K": 1.2, "conductivity_by_axis_within_one_100_nm_grain_W_per_m_K": {"a": 1.2, "b": 1.2, "c": 1.1}, "frequency_below_which_heat_is_carried_in_100_nm_grains_cm-1": {"50%": 41, "90%": 256}, "percent_of_heat_by_the_lowest_three_branches_in_100_nm_grains": 68, "lattice_thermal_diffusivity_mm2_per_s": 0.5, "isochoric_heat_capacity_MJ_per_m3_K": 2.51, "heat_carriers": {"median_free_path_nm": 15, "median_speed_km_per_s": 2.3, "median_lifetime_ps": 5.3, "percent_of_heat_capacity_that_carries_half_the_heat": 0.29}, "frequency_below_which_heat_is_carried_cm-1": {"50%": 39, "90%": 214}, "percent_of_heat_by_frequency_cm-1": {"0 to 50": 68, "50 to 100": 13, "100 to 150": 4, "150 to 200": 3, "200 to 250": 2, "250 to 300": 2, "300 to 350": 2, "over 350": 5}, "percent_of_heat_by_branch": {"1": 28, "2": 27, "3": 19, "4": 2, "5": 2, "6": 2, "7 to 78": 21}, "modes_that_carry_the_most_heat": [{"branch": 3, "at": "q = (0, 0, 1/5)", "equivalent_wavevectors": 2, "frequency_cm-1": 31, "speed_km_per_s": 3.5, "lifetime_ps": 9.7, "percent_of_heat": 4.5}, {"branch": 1, "at": "q = (1/3, 0, −1/5)", "equivalent_wavevectors": 2, "frequency_cm-1": 20, "speed_km_per_s": 2.4, "lifetime_ps": 21, "percent_of_heat": 4.4}, {"branch": 1, "at": "q = (0, 1/7, 1/5)", "equivalent_wavevectors": 4, "frequency_cm-1": 25, "speed_km_per_s": 2.2, "lifetime_ps": 14, "percent_of_heat": 3.9}, {"branch": 3, "at": "q = (1/3, 0, −1/5)", "equivalent_wavevectors": 2, "frequency_cm-1": 41, "speed_km_per_s": 4.4, "lifetime_ps": 5.5, "percent_of_heat": 3.8}, {"branch": 2, "at": "q = (0, 0, 1/5)", "equivalent_wavevectors": 2, "frequency_cm-1": 24, "speed_km_per_s": 2.8, "lifetime_ps": 13, "percent_of_heat": 3.8}, {"branch": 1, "at": "q = (0, 1/7, 0)", "equivalent_wavevectors": 2, "frequency_cm-1": 21, "speed_km_per_s": 3.0, "lifetime_ps": 14, "percent_of_heat": 3.7}, {"branch": 2, "at": "q = (0, 1/7, 0)", "equivalent_wavevectors": 2, "frequency_cm-1": 24, "speed_km_per_s": 3.3, "lifetime_ps": 11, "percent_of_heat": 3.7}, {"branch": 3, "at": "q = (1/3, 0, 0)", "equivalent_wavevectors": 2, "frequency_cm-1": 41, "speed_km_per_s": 3.8, "lifetime_ps": 6.1, "percent_of_heat": 3.2}], "heat_capacity_weighted_anharmonic_linewidth_percent_of_frequency": 6.7, "that_linewidth_without_four_phonon_scattering_percent": 4.0, "cubic_forces_at_classical_thermal_displacements_percent_of_harmonic": 22, "four_phonon_percent_of_heat_carrying_phonons_scattering": 41, "tunnelling_percent_of_conductivity": 57}, "ground_state": {"method": "r²SCAN", "program": "dft", "energy_above_hull_meV_per_atom": 20, "magnetic_order": "none"}, "notes_on_the_results": {"notes": ["The direction of the lowest principal value lies 1° from the normal to a and b.", "The conductivity would be 39% higher without four-phonon scattering, and unchanged in the relaxation-time approximation.", "Our own correction for the longest sound waves, which phono3py's mesh samples poorly, gives 9% of the conductivity.", "The grains' walls are taken to scatter every phonon. The conductivity in grains includes 0.72 W/(m K) of tunnelling, which was calculated again with the walls' scattering added to the modes' widths. The values by axis within one grain include tunnelling.", "Tunnelling isn't calculated again for the mean values without four-phonon scattering and with one isotope of each element, but is held at 0.72 W/(m K).", "By the fitted force constants, the lowest optical mode at Γ is 63 cm⁻¹, with 63% of its kinetic energy on O (13% on O1 and 13% on O6) and 32% on As (23% on As2); and the lowest mode of the waves that double the cell, at q = (0, 0, 1/2), is 45 cm⁻¹, with 49% of its kinetic energy on As (21% on As2 and 14% on As1) and 44% on O. A mode can be low because its atoms are heavy, so these shares needn't show which atom is held most loosely.", "At 600 K its phonons are strongly damped. Heat then also shifts their frequencies, which is left out, and can change the value by a third or more.", "A separate calculation of its harmonic spectrum, by frozen waves, found no imaginary mode at its own wavevectors."]}, "run_times": {"this_property": ["Drawing of randomly displaced supercells: 5 s on 4 vCPUs (Intel Xeon).", "r²SCAN single point, 144 runs: from 6 s (104 atoms, 2 k-points) to 36 s (130 atoms, 4 k-points) on 16 vCPUs, summing to 31 min.", "r²SCAN single point, 2 runs (78 atoms, 2 k-points): 14 s each on 4 vCPUs (AMD EPYC).", "r²SCAN DFPT permittivity and Born charges with their ground state (26 atoms, 30 k-points, further k-points of its own for the field's response): 19 s on 16 vCPUs (AMD EPYC).", "phono3py and FourPhonon, phonon Boltzmann transport with three-phonon scattering and randomly sampled four-phonon processes, after a fit of force constants to given forces (26 atoms, 210 three-phonon q-points): 20 min on 16 vCPUs (Intel Xeon).", "Together these used 14 vCPU-hours."]}}